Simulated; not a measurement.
{"formula": "Fe2Co3Ge", "space_group": "P-3m1", "property": "Bader charges", "method": {"name": "r²SCAN, with Bader's analysis of the density", "program": "our DFT code", "known_error": "In our tests on over 100 crystals, our DFT code's and VASP's mean charges of an element differed by 0.01 e in the median, and by about 0.3 e at most, in perchlorates, where our DFT code's match a calculation with all the electrons."}, "notes": ["Sites are numbered by element in the order of the structure's list, and are given only where an element's atoms differ by 0.05 e or more.", "A Bader charge is not an oxidation state: in a salt it's usually smaller, and in an alloy it also counts how the atoms share the space.", "Our own script averages the atoms' charges, and gives any maximum of the density on a bond between two like atoms of a non-metal or metalloid to those atoms.", "Electrons between the atoms, as in an electride, count as an atom's unless the density has a maximum there.", "The remaining notes are on the crystal's structure and ground state.", "r²SCAN puts the magnetic metals Cr, Fe and Co too low in energy beside many of their compounds, so one that has been made can seem unstable, most of all where that element is among its competing phases.", "r²SCAN can give a metal moments that are too large, or that the real one lacks, and can choose the wrong order."], "structure": {"cell": {"a": 4.025, "c": 9.889}, "sites": [["Fe", "1a", 0, 0, 0], ["Fe", "1b", 0, 0, 0.5], ["Fe", "2d", "1/3", "2/3", 0.1661], ["Co", "2c", 0, 0, 0.2479], ["Co", "2d", "1/3", "2/3", 0.4168], ["Co", "2d", "1/3", "2/3", 0.9195], ["Ge", "2d", "1/3", "2/3", 0.667]], "relaxed_in": "r²SCAN", "starting_structure": "a calculated one from the Alexandria database"}, "values": {"mean_charges_e": {"Fe": 0.37, "Co": -0.19, "Ge": -0.16}, "charges_of_unlike_sites_e": {"Fe1": 0.31, "Fe2": 0.44, "Fe3": 0.36}, "mean_basin_volumes_Å3": {"Fe": 10.6, "Co": 11.5, "Ge": 13.6}}, "ground_state": {"method": "r²SCAN", "program": "our DFT code", "energy_above_hull_meV_per_atom": 2, "magnetic_order": "ferromagnetic"}, "run_times": {"this_property": ["Our DFT code, r²SCAN single point with Bader charges (12 atoms, 576 k-points, spin-polarised): 31 s on 16 vCPUs (AMD EPYC)."]}}